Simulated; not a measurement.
{"material": "amorphous SiO₂/largely crystalline HfO₂ with an oxide layer of 75% Ba and 25% Ga", "family": "dipole layers between amorphous silica and largely crystalline hafnia", "design": {"dopant": "Ba", "codopant": "Ga", "share": 25}, "added_cations_1e14_per_cm2": {"Ba": 5.44, "Ga": 1.81}, "method": "Learned potentials made this structure. NEP89 quenched the two films, and PET-MAD relaxed them, and then, with every mass set to 25 u, melted the middle of the stack at 5000 K, held it at 3200 K for 4.5 ps, cooled it to 1400 K in 9 ps and then to 100 K, and relaxed it. r²SCAN at 500 eV (PAW, Γ point, dipole correction) then relaxed it for up to 12 steps, towards 0.12 eV/Å. Atoms tagged 0 stayed where the potentials put them, and those tagged 2 moved as one body. The undoped stacks' and crystalline oxides' values were calculated beforehand in the DFT code, with the same PAW files. A threshold shift is the vacuum step of a blank, which is the same stack with a layer of HfO₂, less this stack's.", "check_against_measurements": "This method missed its check: for six elements, differences between mean shifts were 0.32 V off, where 0.25 was allowed and predicting no change gives 0.44. That supports a large change's direction, and not its size. The other quantities are unchecked. No measured shift was compared for Ba. No measured shift was compared for Ga.", "limits": "There is no silicon channel, gate metal or fixed charge, and the layer was put at the interface by hand. The potentials have no explicit long-range electrostatics. PET-MAD's energies favour large dipoles more than r²SCAN's do, so it probably exaggerates differences between layers. The slab's free faces can set its gap. The melt's height is fixed by an assumed volume for each oxide, which the added thickness mostly repeats.", "note": "This is one small glass. Its step scatters from glass to glass by 0.6 to 1.2 V, depending on the layer, so only the mean of many is a prediction. A state's shares are as the DFT code divides it among the atoms, and another division would give other shares.", "zero_of_the_shifts": "The blank only adds HfO₂ to HfO₂, which should shift nothing, yet its vacuum step lies 0.26 ± 0.05 V from that of the stack with no layer, for an unknown cause. So the zero of these shifts is unsure by about that much, and those from the blank were mostly more negative than the measured ones.", "threshold_shift_of_all_cells_V": {"mean": -0.986, "standard_error": 0.088, "cells": 128, "mean_from_the_stack_with_no_layer": -0.721}, "r2SCAN": {"vacuum_step_hafnia_less_silica_eV": -0.326, "slab_gap_eV": 3.988, "highest_filled_state_shares": {"O": 0.94, "Si": 0.0, "Hf": 0.02, "Ba": 0.03, "Ga": 0.0}, "lowest_empty_state_shares": {"O": 0.5, "Si": 0.02, "Hf": 0.33, "Ba": 0.08, "Ga": 0.06}, "threshold_shift_V": -1.282, "largest_force_left_eV_per_angstrom": 0.623, "dopants": {"Ba": {"effective_coordination_number": 5.58, "oxygen_bond_angstrom": 2.681, "share_of_its_oxygens_on_Si": 0.43, "share_of_its_oxygens_on_Hf": 0.67}, "Ga": {"effective_coordination_number": 3.96, "oxygen_bond_angstrom": 1.841, "share_of_its_oxygens_on_Si": 0.14, "share_of_its_oxygens_on_Hf": 0.71}}, "Si_O_Si_bridges": 43, "oxygens_on_one_Si": 10, "O_O_bonds": 0}, "structure_from_the_learned_potentials": {"cell_angstrom": [10.5, 10.5, 29.0], "elements": "O O O Si O Si O Si O O O Si Si O Si O Si O O Si O O O Si Si O O O Si Si O Si O Si O Si O Si O Si O O Si O Si O O O O Si O O O O O O O O O O Si O Si O Si O O O O O Si O Hf Hf O Hf O O O O O O Hf O Hf Hf O Hf O Hf O O O O O Hf Hf Hf O O Hf O Hf O O O O Hf Hf O O O Hf O O O Hf O O Hf O O O Hf O O O O O O Hf O Hf O O O Hf O O Hf O O Hf O O O Ba O O Ba Ga Ga O O Ba O Ba O Ba O Ba", "tags": "11101001101000111110100100000011100101010110010010110101001111001000111022211212212212111122111211121212112121212212112221222121211121221212122111111111111111111", "positions_angstrom": [[2.537, 6.17, 9.998], [3.342, 0.729, 11.822], [4.639, 0.093, 9.769], [3.048, 6.274, 8.426], [7.422, 6.292, 14.619], [3.704, 4.766, 5.961], [3.866, 1.414, 7.472], [3.377, 10.05, 10.682], [0.76, 10.198, 12.287], [5.513, 8.206, 5.347], [6.292, 2.773, 14.043], [8.765, 9.824, 6.279], [5.03, 0.634, 8.288], [2.208, 0.648, 5.523], [0.992, 8.766, 13.015], [6.421, 8.426, 9.972], [5.658, 7.329, 8.967], [8.761, 0.255, 12.101], [8.287, 1.808, 9.885], [8.962, 6.721, 6.47], [3.507, 8.505, 11.218], [8.94, 5.704, 7.75], [10.147, 10.12, 5.435], [2.546, 7.106, 11.349], [7.987, 1.631, 8.266], [7.657, 6.452, 5.5], [0.04, 3.918, 8.907], [5.44, 9.821, 7.397], [5.764, 9.775, 5.79], [8.961, 4.293, 8.547], [2.383, 8.496, 13.797], [6.793, 7.161, 11.064], [1.012, 1.632, 8.59], [3.611, 1.467, 5.871], [2.461, 5.691, 5.358], [6.032, 6.427, 13.767], [8.666, 0.412, 7.469], [7.966, 3.089, 10.929], [1.766, 6.825, 7.605], [0.885, 0.051, 8.902], [6.324, 6.992, 7.544], [8.1, 4.361, 9.901], [2.798, 2.313, 12.014], [6.371, 1.542, 8.339], [6.106, 6.777, 5.938], [0.119, 1.867, 10.99], [8.414, 3.063, 7.617], [5.112, 5.533, 5.535], [2.12, 10.058, 9.765], [1.471, 6.856, 5.996], [5.869, 6.153, 10.116], [10.11, 10.131, 9.807], [4.819, 0.511, 5.195], [2.862, 6.128, 12.598], [8.879, 8.308, 6.875], [4.108, 3.128, 12.495], [3.632, 4.993, 7.582], [3.628, 3.132, 5.549], [1.023, 7.661, 11.748], [8.8, 3.388, 12.247], [10.104, 0.333, 11.286], [8.314, 6.909, 11.279], [1.202, 9.896, 5.941], [1.726, 8.403, 5.462], [5.669, 3.478, 12.741], [1.096, 9.805, 7.546], [4.09, 7.516, 8.625], [7.354, 10.024, 5.462], [6.402, 2.851, 11.402], [2.238, 3.004, 10.602], [0.824, 2.72, 9.781], [10.402, 6.494, 5.729], [4.127, 9.482, 23.371], [9.384, 9.477, 23.384], [5.274, 0.729, 23.805], [0.194, 8.707, 16.115], [1.809, 4.315, 19.983], [0.348, 2.477, 21.987], [6.474, 8.339, 16.378], [5.6, 5.981, 21.986], [5.27, 4.231, 23.801], [1.319, 0.399, 15.708], [4.123, 5.978, 23.371], [8.13, 2.477, 21.8], [2.55, 9.559, 19.606], [1.465, 0.729, 22.269], [7.39, 2.94, 17.764], [2.063, 2.497, 15.238], [0.257, 2.705, 16.208], [3.138, 6.039, 19.746], [0.351, 9.478, 21.988], [8.125, 5.98, 21.8], [1.445, 0.662, 20.046], [5.329, 4.108, 16.426], [4.333, 4.363, 19.686], [1.46, 7.727, 22.265], [5.52, 0.273, 18.887], [3.217, 2.593, 19.617], [7.006, 0.903, 20.118], [2.834, 0.733, 23.744], [0.649, 1.109, 17.62], [0.027, 7.723, 23.799], [5.894, 4.261, 18.346], [5.27, 7.729, 23.802], [9.407, 7.231, 16.756], [7.039, 4.112, 20.104], [8.088, 0.729, 23.762], [2.826, 6.391, 14.588], [4.125, 2.478, 23.373], [1.755, 7.707, 20.081], [2.873, 5.975, 21.782], [6.942, 0.305, 14.57], [1.461, 4.227, 22.266], [2.879, 9.49, 21.784], [5.851, 5.072, 12.887], [5.605, 9.482, 21.992], [8.083, 2.456, 19.605], [9.145, 10.059, 16.558], [2.83, 4.23, 23.74], [9.382, 2.474, 23.383], [0.345, 5.976, 21.983], [1.037, 9.544, 17.958], [8.085, 7.729, 23.757], [6.715, 4.229, 22.282], [0.027, 4.226, 23.801], [4.931, 2.296, 18.435], [2.878, 2.476, 21.783], [9.65, 1.516, 18.858], [2.831, 7.731, 23.734], [4.036, 9.361, 18.134], [5.324, 7.654, 18.263], [3.942, 0.624, 20.038], [9.379, 5.975, 23.382], [3.668, 6.424, 17.855], [8.084, 4.228, 23.756], [8.134, 9.486, 21.801], [5.74, 2.3, 15.936], [0.031, 0.726, 23.804], [6.723, 6.133, 17.849], [6.72, 0.73, 22.286], [2.23, 4.555, 15.183], [5.604, 2.479, 21.993], [6.715, 7.73, 22.283], [1.614, 7.235, 15.978], [4.649, 7.363, 20.079], [6.127, 7.559, 12.548], [3.828, 9.697, 15.548], [4.758, 6.785, 14.709], [3.915, 1.758, 15.422], [9.156, 9.225, 19.462], [7.622, 6.878, 16.376], [7.352, 9.936, 16.099], [10.302, 8.496, 14.096], [2.207, 2.31, 17.876], [9.196, 1.6, 14.237], [6.602, 9.027, 19.041], [6.394, 10.438, 12.074], [6.1, 0.519, 16.983], [9.634, 5.786, 12.836], [1.766, 2.349, 13.271], [0.749, 5.067, 17.364]]}, "structure_after_r2SCAN": {"cell_angstrom": [10.5, 10.5, 29.0], "elements": "O O O Si O Si O Si O O O Si Si O Si O Si O O Si O O O Si Si O O O Si Si O Si O Si O Si O Si O Si O O Si O Si O O O O Si O O O O O O O O O O Si O Si O Si O O O O O Si O Hf Hf O Hf O O O O O O Hf O Hf Hf O Hf O Hf O O O O O Hf Hf Hf O O Hf O Hf O O O O Hf Hf O O O Hf O O O Hf O O Hf O O O Hf O O O O O O Hf O Hf O O O Hf O O Hf O O Hf O O O Ba O O Ba Ga Ga O O Ba O Ba O Ba O Ba", "tags": "11101001101000111110100100000011100101010110010010110101001111001000111022211212212212111122111211121212112121212212112221222121211121221212122111111111111111111", "positions_angstrom": [[2.616, 6.195, 10.051], [3.399, 0.815, 11.797], [4.664, 0.074, 9.757], [3.048, 6.274, 8.426], [7.355, 6.397, 14.481], [3.704, 4.766, 5.961], [3.866, 1.414, 7.472], [3.394, 10.086, 10.704], [0.923, 10.172, 12.203], [5.513, 8.206, 5.347], [6.208, 2.908, 13.931], [8.765, 9.824, 6.279], [5.03, 0.634, 8.288], [2.208, 0.648, 5.523], [0.888, 8.744, 12.972], [6.527, 8.373, 9.852], [5.653, 7.303, 8.954], [8.943, 0.354, 12.144], [8.291, 1.821, 9.88], [8.962, 6.721, 6.47], [3.503, 8.581, 11.344], [8.94, 5.704, 7.75], [10.147, 10.12, 5.435], [2.621, 7.072, 11.475], [7.987, 1.631, 8.266], [7.657, 6.452, 5.5], [0.04, 3.918, 8.907], [5.44, 9.821, 7.397], [5.764, 9.775, 5.79], [8.961, 4.293, 8.547], [2.008, 8.567, 14.137], [6.847, 7.118, 10.995], [0.998, 1.636, 8.5], [3.611, 1.467, 5.871], [2.461, 5.691, 5.358], [5.955, 6.564, 13.639], [8.666, 0.412, 7.469], [7.944, 3.152, 10.857], [1.766, 6.825, 7.605], [0.913, 0.067, 8.892], [6.324, 6.992, 7.544], [8.018, 4.396, 9.819], [2.82, 2.413, 11.881], [6.371, 1.542, 8.339], [6.106, 6.777, 5.938], [0.196, 1.91, 10.92], [8.414, 3.063, 7.617], [5.112, 5.533, 5.535], [2.189, 10.13, 9.721], [1.471, 6.856, 5.996], [5.853, 6.131, 10.087], [10.161, 10.159, 9.824], [4.819, 0.511, 5.195], [2.927, 6.259, 12.815], [8.879, 8.308, 6.875], [4.084, 3.289, 12.328], [3.632, 4.993, 7.582], [3.628, 3.132, 5.549], [1.075, 7.63, 11.757], [8.822, 3.504, 12.12], [10.25, 0.388, 11.3], [8.351, 6.806, 11.216], [1.202, 9.896, 5.941], [1.726, 8.403, 5.462], [5.628, 3.605, 12.598], [1.096, 9.805, 7.546], [4.09, 7.516, 8.625], [7.354, 10.024, 5.462], [6.398, 2.904, 11.326], [2.32, 3.018, 10.411], [0.873, 2.727, 9.692], [10.402, 6.494, 5.729], [3.648, 9.923, 22.671], [8.905, 9.918, 22.683], [4.795, 1.17, 23.105], [0.282, 8.878, 15.773], [1.194, 4.805, 19.289], [-0.131, 2.918, 21.286], [6.348, 8.736, 16.104], [5.12, 6.422, 21.286], [4.791, 4.672, 23.1], [1.02, 0.536, 15.379], [3.644, 6.419, 22.67], [7.651, 2.918, 21.1], [2.327, 9.774, 18.957], [0.986, 1.17, 21.568], [6.856, 3.663, 17.073], [1.784, 2.502, 15.044], [-0.157, 2.792, 15.756], [2.472, 6.405, 19.05], [-0.128, 9.919, 21.288], [7.646, 6.421, 21.099], [1.102, 1.076, 19.353], [4.619, 4.594, 15.821], [3.728, 4.737, 19.142], [0.981, 8.168, 21.564], [5.219, 0.584, 18.236], [2.806, 2.836, 18.977], [6.608, 1.312, 19.449], [2.355, 1.174, 23.044], [0.17, 1.304, 17.29], [-0.452, 8.164, 23.098], [5.251, 4.892, 17.771], [4.79, 8.17, 23.101], [9.198, 7.62, 16.575], [6.459, 4.57, 19.46], [7.609, 1.17, 23.061], [2.849, 6.289, 15.041], [3.645, 2.919, 22.673], [1.118, 8.032, 19.454], [2.394, 6.416, 21.081], [6.829, 0.059, 14.051], [0.982, 4.668, 21.566], [2.4, 9.93, 21.083], [5.828, 5.193, 12.758], [5.126, 9.923, 21.291], [7.532, 2.957, 18.91], [9.071, 10.401, 16.379], [2.351, 4.671, 23.039], [8.903, 2.915, 22.683], [-0.134, 6.417, 21.283], [0.803, 9.769, 17.587], [7.606, 8.17, 23.056], [6.236, 4.67, 21.582], [-0.452, 4.667, 23.1], [4.595, 2.689, 17.852], [2.398, 2.917, 21.082], [9.32, 2.477, 18.284], [2.352, 8.172, 23.033], [3.833, 9.763, 17.263], [4.984, 8.106, 17.651], [3.606, 0.938, 19.342], [8.9, 6.416, 22.682], [3.677, 6.478, 17.203], [7.605, 4.669, 23.056], [7.655, 9.927, 21.1], [5.348, 2.774, 15.739], [-0.448, 1.167, 23.103], [6.423, 6.564, 17.496], [6.24, 1.171, 21.585], [1.822, 4.607, 15.056], [5.125, 2.92, 21.292], [6.235, 8.171, 21.583], [1.34, 7.17, 16.145], [3.683, 8.126, 19.253], [6.139, 7.646, 12.392], [4.188, 9.908, 14.469], [4.758, 7.081, 14.579], [3.702, 1.857, 15.148], [8.887, 8.949, 18.932], [7.474, 7.248, 16.099], [7.341, 10.232, 15.724], [10.045, 8.476, 13.832], [1.833, 2.552, 17.284], [8.749, 1.885, 14.089], [6.128, 9.279, 18.766], [6.696, 10.338, 11.631], [6.248, 1.021, 16.55], [9.726, 5.818, 12.879], [1.715, 2.484, 13.033], [-0.178, 4.938, 17.06]]}, "run_times": ["melt and quench of 2 cells with the learned potential PET-MAD, 64 runs (161 atoms): 2,061 to 5,702 s each on 4 vCPUs (AMD EPYC, Intel Xeon).", "r²SCAN relaxation, 128 runs (161 atoms): 118 to 1,322 s each on 16 vCPUs (AMD EPYC, Intel Xeon).", "HSE06 single point, 4 runs (161 atoms): 533 to 965 s each on 16 vCPUs (AMD EPYC, Intel Xeon)."]}